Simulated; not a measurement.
{"formula": "Ca8PdGa2", "space_group": "C2/m", "property": "relaxed structure and formation energy", "method": {"name": "r²SCAN", "program": "dft", "known_error": "On alloys and other crystals with few anions or none in our tests, it missed measured formation enthalpies by 0.05 eV per atom and volumes by 1.5% on average. Its competing phases and elements may have used any of our builds. Put on one zero, their energies agreed within 0.13 meV per atom in nine of ten, but about one magnetic run in fifty ended in another state."}, "notes": ["A learned potential took the relaxation's first steps, and DFT finished it. No distortion of lower symmetry was looked for, except any that an order of spins or orbitals brings, so the crystal may be unstable against one.", "The hull is built from a list of measured and predicted phases of these elements, in the same method. Most of those were relaxed by a learned potential and then loosely by DFT, which in a few left the potential's cell as it was.", "In our tests the cohesive energies of 22 transition metals missed by 0.4 eV per atom on average, and a compound carries its elements' errors in proportion.", "The states at the Fermi level are averaged over about 0.1 eV.", "A label such as Ca1 counts that element's sites, in the structure's order.", "The formation energy is relative to fcc Ca, fcc Pd (ferromagnetic in r²SCAN, unlike the real metal; the moments lower that metal by about 10 meV per Pd atom) and α-Ga.", "Our list of phases has no other structure of this formula, so none was compared."], "structure": {"cell": {"a": 18.559, "b": 5.22, "c": 7.178, "beta": 107.08}, "sites": [["Ca", "4i", 0.0958, 0, 0.4371], ["Ca", "4i", 0.1611, 0, 0.9601], ["Ca", "4i", 0.2924, 0, 0.6919], ["Ca", "4i", 0.4698, 0, 0.2045], ["Pd", "2a", 0, 0, 0], ["Ga", "4i", 0.3157, 0, 0.2886]], "relaxed_in": "r²SCAN", "before_relaxation": {"source": "a calculated one from the Alexandria database", "space_group": "C2/m", "cell": {"a": 18.561, "b": 5.261, "c": 7.188, "beta": 107.47}, "sites": [["Ca", "4i", 0.0954, 0, 0.4375], ["Ca", "4i", 0.161, 0, 0.9601], ["Ca", "4i", 0.2933, 0, 0.6927], ["Ca", "4i", 0.4709, 0, 0.2065], ["Pd", "2a", 0, 0, 0], ["Ga", "4i", 0.3167, 0, 0.2893]]}}, "values": {"formation_energy_eV_per_atom": -0.343, "energy_above_hull_meV_per_atom": 44, "cohesive_energy_eV_per_atom": 2.75, "band_gap_eV": 0.0, "states_at_fermi_level_per_eV_per_atom": 0.72, "unenhanced_sommerfeld_coefficient_mJ_per_K2_per_mol_of_atoms": 1.7, "density_g_per_cm3": 2.83, "volume_Å3_per_atom": 30.21, "magnetic_order": "none", "dimensions_of_bonding": 3, "is_polar": false, "nearest_neighbours_Å": {"Ca–Ga": 3.05, "Ca–Pd": 3.09}, "neighbours": {"Ca1": "1 Pd at 3.12 Å, 2 Ga at 3.39 Å and 8 Ca at 3.57 to 3.95 Å", "Ca2": "1 Pd at 3.09 Å, 3 Ga (1 at 3.13 and 2 at 3.26 Å) and 7 Ca at 3.52 to 3.95 Å", "Ca3": "3 Ga (1 at 3.05 and 2 at 3.32 Å) and 8 Ca at 3.52 to 3.79 Å", "Ca4": "1 Ga at 3.09 Å, 2 Pd at 3.12 Å and 5 Ca (1 at 3.43, 2 at 3.53 and 2 at 3.57 Å)", "Pd": "8 Ca (2 at 3.09 and 6 at 3.12 Å) [cube]", "Ga": "9 Ca at 3.05 to 3.39 Å"}, "lowest_mixture_of_other_formulas": [{"formula": "Ca28Ga11", "space_group": "Imm2", "share_of_atoms": 0.645, "formation_energy_eV_per_atom": -0.362, "structure_is_from": "the Materials Project"}, {"formula": "Ca3Pd", "space_group": "Pnma", "share_of_atoms": 0.297, "formation_energy_eV_per_atom": -0.424, "structure_is_from": "the Materials Project"}, {"formula": "Ca5Pd2", "space_group": "C2/c", "share_of_atoms": 0.058, "formation_energy_eV_per_atom": -0.484, "structure_is_from": "the Materials Project"}], "energy_above_that_mixture_meV_per_atom": 44}, "notes_on_the_results": {"notes": ["No moments survive from a start with parallel spins."]}, "run_times": {"relaxation_and_ground_state": ["The learned potential PET-MAD, first guess at the structure, which DFT may not use (11 atoms): 10 s on 4 vCPUs (Intel Xeon).", "r²SCAN single point, 2 runs (11 atoms): 19 s (135 k-points, light settings) and 29 s (36 k-points, spin-polarised) on 4 vCPUs (AMD EPYC).", "r²SCAN single point, 2 runs (11 atoms): 15 s (315 k-points) and 15 s (135 k-points, spin-polarised, light settings) on 16 vCPUs (AMD EPYC).", "r²SCAN relaxation (11 atoms, 135 k-points, 5 steps): 16 s on 16 vCPUs (AMD EPYC).", "r²SCAN single point with band energies (11 atoms, 144 k-points, bands at 216 k-points): 24 s on 16 vCPUs (AMD EPYC).", "Together these used 23 vCPU-minutes."]}}